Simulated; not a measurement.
{"formula": "Ag3PS4", "space_group": "Pmn2_1", "property": "Seebeck coefficient against doping and temperature", "of": {"carriers": "electrons"}, "method": {"name": "Boltzmann equation at a constant relaxation time, on HSE06's bands with spin–orbit coupling, as our own script fitted them to its levels and r²SCAN's", "program": "The DFT code and BoltzTraP2 26.3.1", "known_error": "In our only tests with gaps over 1 eV in r²SCAN, on three oxides and TiCoSb, whose gaps reach 2.2 eV, it fell short of all 14 measured coefficients, typically by a third."}, "notes": ["BoltzTraP2 interpolated the bands from 100 k-points that symmetry leaves distinct, and misses further points near the edges by about 1 meV.", "Each mass is that of one parabolic band with as many electrons and the same conductivity or Seebeck coefficient.", "The values without an axis are for grains of all orientations side by side.", "While one sign of carrier conducts, the coefficient depends on how the relaxation time changes with energy, and not on its length. The second set of values has scattering in proportion to the density of states, which in doped crystals missed measurements by more, nearly always falling short, and sometimes had the wrong sign.", "Doping only moves the Fermi level in the static crystal's bands, which is crude at 10²¹ per cm³. Phonon drag and polarons are left out, and whether the crystal can be so doped or so heated isn't calculated.", "The remaining notes are on the crystal's structure and ground state.", "r²SCAN puts Cu's and Ag's filled d levels too high, so such a compound's gap is typically 0.6 to 1.1 eV too narrow, and can close."], "caution": "Some of these results are doubtful; see the notes after them.", "structure": {"cell": {"a": 7.638, "b": 6.907, "c": 6.51}, "sites": [["Ag", "2a", 0, 0.1479, 0], ["Ag", "4b", 0.2234, 0.2996, 0.4452], ["P", "2a", 0, 0.8054, 0.4688], ["S", "2a", 0, 0.0763, 0.6011], ["S", "2a", 0, 0.8084, 0.1543], ["S", "4b", 0.2202, 0.6568, 0.567]], "relaxed_in": "r²SCAN", "starting_structure": "a measured one from the Crystallography Open Database"}, "values": {"net_doping_per_cm3": [1e+18, 1e+19, 1e+20, 1e+21], "seebeck_coefficient_microvolt_per_K": {"300 K": [-317, -138, -38, null], "600 K": [-408, -218, -75, null], "900 K": [-465, -272, -112, null]}, "seebeck_coefficient_with_scattering_by_density_of_states_microvolt_per_K": {"300 K": [-268, -99, -16, null], "600 K": [-354, -166, -33, null], "900 K": [-405, -212, -51, null]}, "seebeck_coefficient_by_axis_microvolt_per_K": {"a": {"300 K": [-318, -139, -41, null], "600 K": [-411, -221, -82, null], "900 K": [-473, -280, -128, null]}, "b": {"300 K": [-318, -138, -39, null], "600 K": [-408, -218, -75, null], "900 K": [-464, -271, -109, null]}, "c": {"300 K": [-316, -137, -34, null], "600 K": [-404, -213, -65, null], "900 K": [-455, -261, -93, null]}}, "conductivity_over_relaxation_time_1e18_per_ohm_m_s": {"300 K": [0.11, 1.1, 8.7, null], "600 K": [0.1, 0.99, 8.4, null], "900 K": [0.093, 0.92, 7.8, null]}, "conductivity_over_relaxation_time_by_axis_1e18_per_ohm_m_s": {"a": {"300 K": [0.12, 1.2, 10, null], "600 K": [0.11, 1.1, 9.9, null], "900 K": [0.11, 1.1, 9.5, null]}, "b": {"300 K": [0.11, 1.1, 8.8, null], "600 K": [0.1, 1.0, 8.5, null], "900 K": [0.095, 0.93, 7.9, null]}, "c": {"300 K": [0.095, 0.92, 7.0, null], "600 K": [0.087, 0.85, 6.7, null], "900 K": [0.078, 0.76, 6.0, null]}}, "fermi_level_above_the_conduction_band_bottom_eV": {"300 K": [-0.03, 0.06, 0.27, null], "600 K": [-0.11, 0.02, 0.26, null], "900 K": [-0.23, -0.04, 0.24, null]}, "conductivity_mass_in_electron_masses": {"300 K": [0.26, 0.27, 0.33, null], "600 K": [0.28, 0.28, 0.34, null], "900 K": [0.3, 0.31, 0.36, null]}, "seebeck_mass_in_electron_masses": {"300 K": [0.25, 0.25, 0.28, null], "600 K": [0.26, 0.26, 0.28, null], "900 K": [0.27, 0.27, 0.3, null]}, "highest_power_factor_over_relaxation_time_1e10_W_per_m_K2_s": {"300 K": 2.0, "600 K": 5.5, "900 K": 11}, "doping_at_that_power_factor_per_cm3": {"300 K": 1e+19, "600 K": 3e+19, "900 K": 4e+20}, "seebeck_coefficient_at_that_power_factor_microvolt_per_K": {"300 K": -138, "600 K": -136, "900 K": -71}, "with_a_coefficient_of_at_least_100_microvolt_per_K": {"highest_power_factor_over_relaxation_time_1e10_W_per_m_K2_s": {"900 K": 10}, "doping_at_that_power_factor_per_cm3": {"900 K": 7e+19}, "seebeck_coefficient_at_that_power_factor_microvolt_per_K": {"900 K": -131}}, "gap_of_these_bands_eV": 2.24}, "ground_state": {"method": "r²SCAN", "program": "dft", "energy_above_hull_meV_per_atom": 0, "magnetic_order": "none"}, "notes_on_the_results": {"notes": ["The bands are r²SCAN's, corrected by a fit to HSE06's own levels at 38 k-points. Near the edges the fit misses a point that is left out of it by about 3 meV, on average.", "The bands have a gap of 2.24 eV, against a gap of 1.52 eV in r²SCAN with spin–orbit coupling.", "Within 0.3 eV of their bottom, the conduction bands have minima at Γ (one valley).", "A null Seebeck coefficient at one doping is where the Fermi level would lie over 0.5 eV beyond the gap, which wasn't calculated.", "The highest power factor is sought among the dopings of 10¹⁷ to 10²¹ per cm³ that give the coefficient the carriers' own sign, and leave the Fermi level within 0.5 eV of the gap. At 900 K it is still rising at one of those limits. At 900 K its coefficient is under 100 μV/K in size, so the carriers' own conduction of heat would leave a poor thermoelectric."]}, "run_times": {"this_property": ["r²SCAN+SOC single point with band energies, 4 runs (16 atoms, 36 k-points): from 58 s (bands at 8 k-points) to 3.0 min (bands at 66 k-points) on 16 vCPUs, summing to 7.4 min.", "Gaussian-process model of a hybrid's correction to the bands, 3 runs: 1 to 2 s each on 4 vCPUs (AMD EPYC), summing to 5 s.", "HSE06+SOC single point with band energies, 5 runs (16 atoms, 3×3×3 k-mesh, bands at 6 k-points, light settings): 5.1 to 5.6 min each on 32 vCPUs (AMD EPYC), summing to 27 min.", "BoltzTraP2, band interpolation and Boltzmann transport (16 atoms, 20 bands, 100 irreducible k-points): 4 s on 4 vCPUs (AMD EPYC).", "BoltzTraP2, band interpolation and search for valleys (16 atoms, 20 bands, 100 irreducible k-points): 2 s on 4 vCPUs (AMD EPYC).", "Together these used 16 vCPU-hours."]}}